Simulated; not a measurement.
{"formula": "Tl3MoF7", "space_group": "Cm", "property": "orbital make-up of the electronic states", "method": {"name": "r²SCAN+U (U = 2.7 eV on Mo), with Löwdin's projections of the states", "program": "our DFT code", "known_error": "In our tests on eleven compounds of Cr to Ni, VASP's U, which acts on other orbitals than our DFT code's, gave the d states 1 to 9 points more of the valence edge, in one made the lowest empty state another band's, and moved the d states' centre up by up to 0.4 eV and the anion's p down by up to 0.6 in the five where those were compared, while another choice of orbitals often changes a share by 10 to 60% of itself."}, "notes": ["Our DFT code projects the states on free atoms' orbitals, made orthogonal by Löwdin's method, and our own script averages over energy, so counts and shares are approximate.", "A shell's centre is the mean energy of the middle 80% of its filled states, over all its element's atoms, and its marks are the means around their 10% and 90% points. Its count includes its share of the bonds, so a formally empty shell has one too.", "What a shell has below the lowest energy that is counted, as in the 2s bands of N, O and F, is left out, so its count can be short.", "Energies are from the valence-band top, and states are counted down to −12 eV, or −17 for Tl 6s. A shell may have gaps between its marks, so its centre is a mean and needn't be a level. Weight in a distant band can pull a mark far out, and the centre too.", "The U lowers the filled states of the shell that it acts on and raises the empty ones, so these figures depend on its size.", "The shares of the highest filled and the lowest empty state are means over any states that are degenerate with them. Those within 0.3 eV can differ, since a flatter band nearby can outweigh that state.", "The rest of the states lies in shells that aren't named, such as most elements' outer s, or in no orbital, as between the atoms. Most metals' empty p shells aren't projected on, so their neighbours' counts and shares take in part of that weight.", "These states are calculated without spin–orbit coupling, which would split Tl 6p.", "The remaining notes are on the crystal's structure and ground state.", "The gap in r²SCAN+U may be too narrow, but a U on Mo or W can also open a gap in a crystal that is really a metal.", "r²SCAN+U can choose the wrong magnetic order, or give one to a crystal that really has none."], "caution": "The crystal's structure or ground state is in some doubt; see the notes after the results.", "values": {"filled_shells": {"Tl 6s": {"electrons_per_atom": 1.8, "centre_eV": -3.12, "lower_mark_eV": -6.0, "upper_mark_eV": -1.5}, "Tl 6p": {"electrons_per_atom": 0.4, "centre_eV": -4.22, "lower_mark_eV": -6.0, "upper_mark_eV": -1.8}, "Mo 4d": {"electrons_per_atom": 3.4, "centre_eV": -3.79, "lower_mark_eV": -6.1, "upper_mark_eV": -0.2}, "F 2p": {"electrons_per_atom": 5.6, "centre_eV": -4.08, "lower_mark_eV": -5.8, "upper_mark_eV": -2.3}}, "shares_within_0.3_eV_of_the_valence_band_top_percent": {"Mo 4d": 53, "F 2p": 39, "Tl 6s": 4, "Tl 6p": 2, "the rest": 2}, "shares_within_0.3_eV_of_the_conduction_band_bottom_percent": {"Tl 6p": 47, "Mo 4d": 35, "F 2p": 9, "Tl 6s": 1, "the rest": 8}, "shares_of_the_highest_filled_state_percent": {"Mo 4d": 45, "F 2p": 42, "Tl 6s": 9, "the rest": 3}, "shares_of_the_lowest_empty_state_percent": {"Tl 6p": 53, "Mo 4d": 31, "F 2p": 8, "the rest": 8}, "other_spins_edge_below_the_valence_band_top_eV": 1.23, "other_spins_edge_above_the_conduction_band_bottom_eV": 0.29, "top_and_bottom_have_opposite_spins": false}, "structure": {"cell": {"a": 8.943, "b": 8.338, "c": 6.918, "beta": 127.79}, "sites": [["Tl", "2a", 0, 0, 0], ["Tl", "4b", 0.0115, 0.2661, 0.5783], ["Mo", "2a", 0.5547, 0, 0.1303], ["F", "2a", 0.3827, 0, 0.2315], ["F", "2a", 0.7245, 0, 1.0301], ["F", "2a", 0.8006, 0, 0.4823], ["F", "4b", 0.1171, 0.2706, 0.2609], ["F", "4b", 0.3815, 0.1448, 0.8443]], "relaxed_in": "r²SCAN+U (U = 2.7 eV on Mo)", "starting_structure": "a calculated one from the Alexandria database"}, "ground_state": {"method": "r²SCAN+U", "program": "our DFT code", "energy_above_hull_meV_per_atom": 13, "magnetic_order": "ferromagnetic", "kind_of_order_is_decided_in_this_method": false}, "notes_on_the_results": {"notes": ["The remaining notes are on the crystal's structure and ground state.", "The magnetic order is undecided, since the lowest states are too close to rank with confidence.", "The gap depends on the order: in r²SCAN+U and on the same k-points, another state, with opposed spins and no net moment, has a gap that is 0.22 eV wider.", "The electrons with a U may settle in several states, and this is the lowest that a search found in this cell."]}, "run_times": {"this_property": ["Our DFT code, r²SCAN+U single point with density of states (11 atoms, 5×5×5 k-mesh, 11×11×11 k-mesh for the density of states, spin-polarised): 60 s on 16 vCPUs (AMD EPYC)."]}}